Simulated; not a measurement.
{"material": "amorphous Ge₀.₇Ta₀.₃O₂.₁₅ on Ge", "family": "amorphous insulators on silicon, germanium and other cubic channels", "design": {"channel": "Ge", "host": "Ge", "guest": "Ta", "share": 0.3, "nitrogen": 0}, "what": "one periodic stack of amorphous Ge₀.₇Ta₀.₃O₂.₁₅ and Ge(001), with two interfaces", "formula": "Ta12Ge116O102", "method": "A stack is periodic, with two abrupt interfaces on Ge(001), and has no native oxide, interlayer, hydrogen or fixed charge. The insulator has just enough extra anions to take the electrons of the faces' cut bonds. The insulator was melted and quenched between the faces by the learned potential PET-MAD, with every mass set to 25 u, under restraints that keep the channel whole, its back bonds free of anions, the anions apart and the film unpolarised. Then r²SCAN relaxed it for up to about eight steps at one k-point, with the channel's inner planes held, and lined up the two sides by the potentials at their atoms. The insulator's edges are medians over 6 cells of the glass alone, which PET-MAD quenched and r²SCAN relaxed. They are from PBE0 with 1/ε∞ of exact exchange, in one snapshot of PET-MAD's zero-point and 300 K vibrations. The channel's edges are HSE06's at r²SCAN's lattice, with the valence edge raised as spin–orbit coupling raises r²SCAN's. The code is our DFT code, but for the channel's lattice and spin–orbit shift and the glass's ε∞, which are VASP's.", "check_against_measurements": {"summary": "This method failed its check, against internal photoemission from one group on 12 channels and photoemission from seven groups on silicon. Between channels, a change in the insulator's conduction edge over the channel's valence edge was 0.68 eV off (root mean square), where 0.5 was allowed and predicting no change gives 0.70. A change of insulator was 0.69 eV off for electrons, against 0.64, and 0.87 for holes, against 0.92. Without silica, both were about twice as far off as predicting no change. Against internal photoemission, the conduction edges of insulators other than silica lay 0.5 eV too low on silicon, on average, and 0.5 eV too high on germanium. Barriers for holes were 0.7 eV too high on average, and Al₂O₃'s and HfO₂'s on silicon 0.9 to 2.3 eV too high. Nine of the alloy channels weren't compared, SiGe among them. The channel's gap, which the barrier for electrons subtracts, is unchecked, as are the density, the permittivity and the bonds.", "properties": {}}, "caveats": ["The potential feels no long-range field, and it sets where the ions near the interface end up, and so the interface's dipole. Melting eight pairs again in r²SCAN moved their mean barriers by up to 0.7 eV, and the standard errors leave that out.", "A stack has a gap if r²SCAN gives it over 0.3 eV at its one k-point. The others are averaged in, and the mean is unsound if they are the majority.", "By our own rule, a cell is partly crystallised if its cations' strongest Bragg peak is over half a perfect crystal's. Glassy ones have 0.15 to 0.4 of it, and some lie between.", "The hybrid's gaps of these glasses can miss those of real films by about 2 eV either way. Silica's is 9.9 eV against a measured 8.9 (Afanas'ev and Stesmans, 2000)."], "this_stack": {"electron_barrier_ev": 1.659, "hole_barrier_ev": 4.551, "r2scan_gap_at_one_k_point_ev": 0.644}, "mean_of_all_stacks": {"electron_barrier_ev": 1.732, "hole_barrier_ev": 4.478, "percent_with_a_gap": 80.0}, "partly_crystallised": false, "strongest_bragg_peak_of_the_cations": 0.171, "mean_atom_of_the_channel_faces": {"bonds_to_insulator_anions": 2.062, "bonds_to_insulator_cations": 0.062, "bonds_along_the_face": 0.0, "share_with_under_four_bonds": 0.0}, "largest_force_left_ev_angstrom": 0.194, "quench_ps": 13.8, "structure_from_learned_potential": {"lattice_angstrom": [[11.361, 0.0, 0.0], [0.0, 11.361, 0.0], [0.0, 0.0, 32.752]], "sites_fractional": [["Ge", 0.9505, 0.9624, 0.435], ["Ge", 0.2594, 0.2443, 0.4258], ["Ge", 0.0187, 0.4912, 0.4282], ["Ge", 0.2684, 0.7657, 0.4339], ["Ge", 0.4901, 0.9741, 0.4326], ["Ge", 0.7542, 0.279, 0.4583], ["Ge", 0.5457, 0.54, 0.4464], ["Ge", 0.7523, 0.7451, 0.4254], ["Ge", 0.1367, 0.3707, 0.3837], ["Ge", 0.3925, 0.1212, 0.3885], ["Ge", 0.1169, 0.8744, 0.3938], ["Ge", 0.3868, 0.6203, 0.3952], ["Ge", 0.6365, 0.3782, 0.3987], ["Ge", 0.859, 0.1348, 0.3975], ["Ge", 0.6278, 0.874, 0.3863], ["Ge", 0.8823, 0.6159, 0.388], ["Ge", 0.9948, 0.2435, 0.3486], ["Ge", 0.249, 0.0002, 0.349], ["Ge", 0.0023, 0.7498, 0.3473], ["Ge", 0.2599, 0.5063, 0.347], ["Ge", 0.5103, 0.2581, 0.3491], ["Ge", 0.7526, 0.0074, 0.3477], ["Ge", 0.4975, 0.7474, 0.3472], ["Ge", 0.7491, 0.4959, 0.348], ["Ge", 0.125, 0.125, 0.3035], ["Ge", 0.375, 0.375, 0.3035], ["Ge", 0.125, 0.625, 0.3035], ["Ge", 0.375, 0.875, 0.3035], ["Ge", 0.625, 0.125, 0.3035], ["Ge", 0.875, 0.375, 0.3035], ["Ge", 0.625, 0.625, 0.3035], ["Ge", 0.875, 0.875, 0.3035], ["Ge", 0.0, 0.0, 0.2602], ["Ge", 0.25, 0.25, 0.2602], ["Ge", 0.0, 0.5, 0.2602], ["Ge", 0.25, 0.75, 0.2602], ["Ge", 0.5, 0.0, 0.2602], ["Ge", 0.75, 0.25, 0.2602], ["Ge", 0.5, 0.5, 0.2602], ["Ge", 0.75, 0.75, 0.2602], ["Ge", 0.125, 0.375, 0.2168], ["Ge", 0.375, 0.125, 0.2168], ["Ge", 0.125, 0.875, 0.2168], ["Ge", 0.375, 0.625, 0.2168], ["Ge", 0.625, 0.375, 0.2168], ["Ge", 0.875, 0.125, 0.2168], ["Ge", 0.625, 0.875, 0.2168], ["Ge", 0.875, 0.625, 0.2168], ["Ge", 0.0, 0.25, 0.1734], ["Ge", 0.25, 0.0, 0.1734], ["Ge", 0.0, 0.75, 0.1734], ["Ge", 0.25, 0.5, 0.1734], ["Ge", 0.5, 0.25, 0.1734], ["Ge", 0.75, 0.0, 0.1734], ["Ge", 0.5, 0.75, 0.1734], ["Ge", 0.75, 0.5, 0.1734], ["Ge", 0.125, 0.125, 0.1301], ["Ge", 0.375, 0.375, 0.1301], ["Ge", 0.125, 0.625, 0.1301], ["Ge", 0.375, 0.875, 0.1301], ["Ge", 0.625, 0.125, 0.1301], ["Ge", 0.875, 0.375, 0.1301], ["Ge", 0.625, 0.625, 0.1301], ["Ge", 0.875, 0.875, 0.1301], ["Ge", 0.9984, 0.9993, 0.0891], ["Ge", 0.2504, 0.248, 0.0856], ["Ge", 0.9942, 0.5058, 0.0844], ["Ge", 0.2482, 0.7503, 0.0861], ["Ge", 0.496, 0.0043, 0.0842], ["Ge", 0.7426, 0.2575, 0.085], ["Ge", 0.5042, 0.4986, 0.0868], ["Ge", 0.7489, 0.7504, 0.086], ["Ge", 0.1216, 0.3758, 0.0448], ["Ge", 0.3702, 0.1243, 0.0375], ["Ge", 0.1219, 0.8793, 0.0451], ["Ge", 0.3761, 0.6214, 0.0462], ["Ge", 0.6247, 0.3855, 0.0375], ["Ge", 0.8662, 0.1192, 0.0485], ["Ge", 0.6233, 0.8765, 0.0437], ["Ge", 0.8646, 0.6277, 0.0386], ["Ge", 0.0042, 0.2288, 0.0092], ["Ge", 0.2116, 0.0188, 0.9971], ["Ge", 0.9748, 0.7825, 0.002], ["Ge", 0.2718, 0.4774, 0.0044], ["Ge", 0.4793, 0.2743, 0.9963], ["Ge", 0.7656, 0.9852, 0.0011], ["Ge", 0.5049, 0.7398, 0.0036], ["Ge", 0.7173, 0.5392, 0.988], ["O", 0.3086, 0.1929, 0.7946], ["O", 0.124, 0.8505, 0.8765], ["O", 0.5789, 0.4782, 0.6426], ["O", 0.335, 0.3255, 0.8666], ["Ge", 0.1727, 0.6213, 0.5077], ["O", 0.5302, 0.3154, 0.7919], ["O", 0.4528, 0.0375, 0.9446], ["Ge", 0.6182, 0.0813, 0.5092], ["O", 0.7629, 0.2666, 0.7982], ["O", 0.8196, 0.6476, 0.8282], ["O", 0.3878, 0.8397, 0.8196], ["O", 0.2014, 0.0349, 0.8361], ["Ge", 0.3751, 0.2837, 0.6654], ["O", 0.1828, 0.3536, 0.6896], ["O", 0.5828, 0.5701, 0.7228], ["Ge", 0.2089, 0.6536, 0.7609], ["Ge", 0.5713, 0.4404, 0.6953], ["O", 0.9898, 0.0075, 0.4853], ["O", 0.7548, 0.5133, 0.9368], ["O", 0.881, 0.3247, 0.8862], ["O", 0.2561, 0.5107, 0.5298], ["Ge", 0.8769, 0.8689, 0.7195], ["Ge", 0.9623, 0.358, 0.9301], ["O", 0.1389, 0.7583, 0.7293], ["O", 0.6227, 0.1188, 0.7475], ["O", 0.0819, 0.2586, 0.7581], ["Ta", 0.4285, 0.241, 0.8293], ["O", 0.6483, 0.6588, 0.4542], ["Ta", 0.5778, 0.9661, 0.7258], ["Ge", 0.97, 0.7328, 0.6429], ["O", 0.3281, 0.1573, 0.6914], ["Ge", 0.5073, 0.6103, 0.6256], ["O", 0.7417, 0.9382, 0.7175], ["Ta", 0.0781, 0.5926, 0.9298], ["O", 0.8715, 0.8774, 0.8524], ["O", 0.4292, 0.347, 0.5557], ["O", 0.1981, 0.6264, 0.8893], ["O", 0.3646, 0.8855, 0.4364], ["O", 0.2305, 0.1434, 0.9097], ["O", 0.8122, 0.5037, 0.6505], ["O", 0.9614, 0.4313, 0.7111], ["Ge", 0.223, 0.219, 0.5031], ["Ta", 0.9885, 0.0186, 0.6205], ["O", 0.3563, 0.0556, 0.6116], ["Ge", 0.4351, 0.889, 0.9209], ["Ta", 0.1146, 0.1431, 0.7991], ["Ge", 0.8074, 0.7939, 0.813], ["O", 0.5206, 0.9854, 0.4855], ["O", 0.4322, 0.9949, 0.7565], ["O", 0.7049, 0.4397, 0.8571], ["O", 0.0299, 0.7299, 0.9547], ["Ge", 0.1963, 0.2722, 0.8852], ["O", 0.4881, 0.2454, 0.6315], ["Ge", 0.9605, 0.4765, 0.6604], ["Ge", 0.0976, 0.3921, 0.7329], ["O", 0.2065, 0.5608, 0.9664], ["Ge", 0.7879, 0.4982, 0.524], ["O", 0.0479, 0.6036, 0.6524], ["O", 0.8506, 0.021, 0.6423], ["O", 0.4552, 0.0783, 0.8379], ["O", 0.1993, 0.7061, 0.8104], ["O", 0.2724, 0.2973, 0.6221], ["O", 0.4247, 0.6752, 0.6643], ["O", 0.1134, 0.3754, 0.9129], ["O", 0.2987, 0.1481, 0.541], ["Ge", 0.7479, 0.5847, 0.6114], ["Ta", 0.7792, 0.5733, 0.8799], ["O", 0.9685, 0.0755, 0.8105], ["O", 0.5915, 0.2225, 0.8724], ["O", 0.1159, 0.139, 0.9896], ["O", 0.0895, 0.5764, 0.4657], ["O", 0.418, 0.7436, 0.8894], ["Ta", 0.4207, 0.1912, 0.58], ["O", 0.6728, 0.3435, 0.7171], ["Ge", 0.9122, 0.0225, 0.8591], ["O", 0.007, 0.9513, 0.7076], ["O", 0.6644, 0.6923, 0.8853], ["O", 0.3717, 0.3788, 0.9794], ["Ta", 0.7463, 0.2753, 0.8553], ["O", 0.7438, 0.0023, 0.5214], ["Ge", 0.9302, 0.7161, 0.5458], ["O", 0.8919, 0.8107, 0.7683], ["O", 0.6404, 0.6914, 0.6195], ["O", 0.7027, 0.5071, 0.5683], ["Ta", 0.3461, 0.9925, 0.8046], ["Ta", 0.5907, 0.0919, 0.9197], ["Ge", 0.8951, 0.0018, 0.5268], ["O", 0.4253, 0.3884, 0.6999], ["O", 0.2533, 0.7376, 0.4875], ["O", 0.4912, 0.5316, 0.4974], ["O", 0.3097, 0.3168, 0.472], ["O", 0.0756, 0.6715, 0.5459], ["O", 0.1734, 0.1458, 0.458], ["Ge", 0.1532, 0.9111, 0.7213], ["Ta", 0.2531, 0.7605, 0.8622], ["O", 0.5686, 0.931, 0.894], ["O", 0.6292, 0.1939, 0.4731], ["O", 0.1932, 0.0006, 0.7631], ["O", 0.9143, 0.8639, 0.551], ["O", 0.0872, 0.1367, 0.6449], ["O", 0.4181, 0.8146, 0.9677], ["Ge", 0.4718, 0.6752, 0.7164], ["O", 0.101, 0.2822, 0.5275], ["O", 0.7205, 0.423, 0.4846], ["O", 0.54, 0.8042, 0.73], ["O", 0.553, 0.127, 0.5551], ["O", 0.0135, 0.3675, 0.627], ["O", 0.7122, 0.0457, 0.9546], ["O", 0.5074, 0.9914, 0.6754], ["O", 0.8742, 0.8879, 0.9822], ["O", 0.6036, 0.6436, 0.9784], ["O", 0.3145, 0.9255, 0.8884], ["O", 0.8499, 0.8462, 0.4513], ["Ge", 0.6482, 0.2613, 0.7615], ["O", 0.8707, 0.7564, 0.682], ["O", 0.1482, 0.5108, 0.761], ["O", 0.2553, 0.9237, 0.681], ["O", 0.0169, 0.0526, 0.8959], ["O", 0.9184, 0.2506, 0.9643], ["O", 0.5576, 0.2316, 0.952], ["O", 0.3529, 0.6352, 0.7455], ["O", 0.1119, 0.2555, 0.8406], ["Ge", 0.4072, 0.4907, 0.5397], ["O", 0.9514, 0.3753, 0.4567], ["Ta", 0.5466, 0.7478, 0.8468], ["O", 0.8331, 0.6447, 0.5132], ["O", 0.5131, 0.6195, 0.821], ["Ge", 0.1672, 0.9967, 0.8998], ["Ge", 0.3583, 0.0277, 0.6636], ["O", 0.786, 0.1099, 0.8694], ["O", 0.982, 0.4802, 0.9621], ["O", 0.0435, 0.8554, 0.6253], ["O", 0.9621, 0.08, 0.567], ["O", 0.8519, 0.2179, 0.4991], ["O", 0.9192, 0.4311, 0.5402], ["O", 0.4301, 0.591, 0.5807], ["Ge", 0.1313, 0.2829, 0.6443], ["O", 0.9463, 0.5764, 0.8917], ["Ge", 0.9662, 0.3191, 0.5075], ["O", 0.8796, 0.6776, 0.5984], ["O", 0.6575, 0.8319, 0.81], ["O", 0.1884, 0.9427, 0.9516]]}, "structure_after_r2scan": {"lattice_angstrom": [[11.361, 0.0, 0.0], [0.0, 11.361, 0.0], [0.0, 0.0, 32.752]], "sites_fractional": [["Ge", 0.9496, 0.9619, 0.4332], ["Ge", 0.2589, 0.2451, 0.4246], ["Ge", 0.0177, 0.4894, 0.4274], ["Ge", 0.268, 0.7704, 0.4312], ["Ge", 0.4865, 0.9765, 0.4299], ["Ge", 0.7559, 0.285, 0.4516], ["Ge", 0.5405, 0.5473, 0.4428], ["Ge", 0.751, 0.7461, 0.4251], ["Ge", 0.1377, 0.3726, 0.3832], ["Ge", 0.3912, 0.1243, 0.3871], ["Ge", 0.1145, 0.8746, 0.3935], ["Ge", 0.3848, 0.6262, 0.3942], ["Ge", 0.6327, 0.3878, 0.3982], ["Ge", 0.8594, 0.1342, 0.3973], ["Ge", 0.6274, 0.875, 0.386], ["Ge", 0.8804, 0.6155, 0.3885], ["Ge", 0.9942, 0.2435, 0.3481], ["Ge", 0.2475, 0.9997, 0.3484], ["Ge", 0.0014, 0.7491, 0.3468], ["Ge", 0.2612, 0.5076, 0.3461], ["Ge", 0.511, 0.2602, 0.3481], ["Ge", 0.7527, 0.0082, 0.3471], ["Ge", 0.4984, 0.7486, 0.3461], ["Ge", 0.749, 0.4974, 0.3469], ["Ge", 0.125, 0.125, 0.3035], ["Ge", 0.375, 0.375, 0.3035], ["Ge", 0.125, 0.625, 0.3035], ["Ge", 0.375, 0.875, 0.3035], ["Ge", 0.625, 0.125, 0.3035], ["Ge", 0.875, 0.375, 0.3035], ["Ge", 0.625, 0.625, 0.3035], ["Ge", 0.875, 0.875, 0.3035], ["Ge", 0.0, 0.0, 0.2602], ["Ge", 0.25, 0.25, 0.2602], ["Ge", 0.0, 0.5, 0.2602], ["Ge", 0.25, 0.75, 0.2602], ["Ge", 0.5, 0.0, 0.2602], ["Ge", 0.75, 0.25, 0.2602], ["Ge", 0.5, 0.5, 0.2602], ["Ge", 0.75, 0.75, 0.2602], ["Ge", 0.125, 0.375, 0.2168], ["Ge", 0.375, 0.125, 0.2168], ["Ge", 0.125, 0.875, 0.2168], ["Ge", 0.375, 0.625, 0.2168], ["Ge", 0.625, 0.375, 0.2168], ["Ge", 0.875, 0.125, 0.2168], ["Ge", 0.625, 0.875, 0.2168], ["Ge", 0.875, 0.625, 0.2168], ["Ge", 0.0, 0.25, 0.1734], ["Ge", 0.25, 0.0, 0.1734], ["Ge", 0.0, 0.75, 0.1734], ["Ge", 0.25, 0.5, 0.1734], ["Ge", 0.5, 0.25, 0.1734], ["Ge", 0.75, 0.0, 0.1734], ["Ge", 0.5, 0.75, 0.1734], ["Ge", 0.75, 0.5, 0.1734], ["Ge", 0.125, 0.125, 0.1301], ["Ge", 0.375, 0.375, 0.1301], ["Ge", 0.125, 0.625, 0.1301], ["Ge", 0.375, 0.875, 0.1301], ["Ge", 0.625, 0.125, 0.1301], ["Ge", 0.875, 0.375, 0.1301], ["Ge", 0.625, 0.625, 0.1301], ["Ge", 0.875, 0.875, 0.1301], ["Ge", 0.9995, 0.9976, 0.0892], ["Ge", 0.2513, 0.2457, 0.0857], ["Ge", 0.9961, 0.5034, 0.0851], ["Ge", 0.2497, 0.7482, 0.087], ["Ge", 0.4982, 0.0025, 0.0851], ["Ge", 0.7455, 0.2546, 0.0852], ["Ge", 0.506, 0.4964, 0.0869], ["Ge", 0.7496, 0.749, 0.086], ["Ge", 0.1211, 0.3729, 0.0447], ["Ge", 0.3722, 0.119, 0.038], ["Ge", 0.1223, 0.8748, 0.0454], ["Ge", 0.3748, 0.6174, 0.0465], ["Ge", 0.6271, 0.3808, 0.037], ["Ge", 0.8688, 0.1171, 0.0473], ["Ge", 0.6225, 0.8744, 0.0434], ["Ge", 0.8671, 0.6241, 0.039], ["Ge", 0.011, 0.2224, 0.0084], ["Ge", 0.2141, 0.0126, 0.9985], ["Ge", 0.9742, 0.779, 0.0032], ["Ge", 0.2716, 0.4726, 0.0047], ["Ge", 0.4774, 0.2707, 0.9979], ["Ge", 0.7675, 0.9807, 0.0016], ["Ge", 0.5081, 0.7312, 0.005], ["Ge", 0.7224, 0.5344, 0.989], ["O", 0.3289, 0.18, 0.7903], ["O", 0.1289, 0.8406, 0.8733], ["O", 0.5784, 0.461, 0.6406], ["O", 0.3509, 0.3038, 0.8654], ["Ge", 0.171, 0.6239, 0.506], ["O", 0.5463, 0.3076, 0.7911], ["O", 0.4551, 0.0197, 0.9472], ["Ge", 0.6171, 0.0892, 0.5061], ["O", 0.7753, 0.262, 0.7948], ["O", 0.8234, 0.6369, 0.827], ["O", 0.3942, 0.8299, 0.8198], ["O", 0.2209, 0.0205, 0.8305], ["Ge", 0.358, 0.2735, 0.6636], ["O", 0.1898, 0.3273, 0.6809], ["O", 0.5765, 0.5495, 0.7223], ["Ge", 0.2262, 0.6475, 0.7581], ["Ge", 0.565, 0.4236, 0.6927], ["O", 0.9911, 0.0069, 0.4834], ["O", 0.7595, 0.5121, 0.937], ["O", 0.8927, 0.3181, 0.8832], ["O", 0.2548, 0.5141, 0.5289], ["Ge", 0.8927, 0.8598, 0.7176], ["Ge", 0.9787, 0.339, 0.9267], ["O", 0.1457, 0.748, 0.728], ["O", 0.6309, 0.109, 0.7459], ["O", 0.1054, 0.2527, 0.7547], ["Ta", 0.4454, 0.2262, 0.8268], ["O", 0.6447, 0.6627, 0.4544], ["Ta", 0.5962, 0.9568, 0.7202], ["Ge", 0.9872, 0.7224, 0.641], ["O", 0.3273, 0.1388, 0.6878], ["Ge", 0.5136, 0.5944, 0.6229], ["O", 0.7638, 0.9396, 0.7141], ["Ta", 0.0792, 0.5901, 0.9299], ["O", 0.8816, 0.8687, 0.8486], ["O", 0.4234, 0.3424, 0.5529], ["O", 0.2013, 0.6185, 0.8895], ["O", 0.3589, 0.8935, 0.4368], ["O", 0.245, 0.1216, 0.9072], ["O", 0.8224, 0.5009, 0.647], ["O", 0.9811, 0.4222, 0.7071], ["Ge", 0.2254, 0.2155, 0.5018], ["Ta", 0.9854, 0.9907, 0.6072], ["O", 0.3659, 0.0414, 0.6075], ["Ge", 0.4421, 0.873, 0.9214], ["Ta", 0.136, 0.1298, 0.7938], ["Ge", 0.8145, 0.7822, 0.8107], ["O", 0.5197, 0.9945, 0.4824], ["O", 0.4543, 0.9663, 0.7526], ["O", 0.7131, 0.4291, 0.8567], ["O", 0.0282, 0.7243, 0.9557], ["Ge", 0.2111, 0.2504, 0.8827], ["O", 0.4774, 0.241, 0.6303], ["Ge", 0.9691, 0.4648, 0.656], ["Ge", 0.1192, 0.3806, 0.7264], ["O", 0.2059, 0.5558, 0.9665], ["Ge", 0.8015, 0.5112, 0.5202], ["O", 0.0598, 0.5882, 0.6468], ["O", 0.8586, 0.9825, 0.6356], ["O", 0.4716, 0.0633, 0.834], ["O", 0.2103, 0.6845, 0.8092], ["O", 0.2671, 0.2747, 0.615], ["O", 0.4293, 0.6578, 0.6618], ["O", 0.1287, 0.3517, 0.9105], ["O", 0.2978, 0.1387, 0.5392], ["Ge", 0.7614, 0.5866, 0.6083], ["Ta", 0.7847, 0.5643, 0.8798], ["O", 0.9905, 0.0598, 0.8044], ["O", 0.6058, 0.2067, 0.8717], ["O", 0.1363, 0.1456, 0.9917], ["O", 0.0781, 0.5731, 0.4675], ["O", 0.4251, 0.7302, 0.8875], ["Ta", 0.4191, 0.1867, 0.5779], ["O", 0.6726, 0.3303, 0.7132], ["Ge", 0.9305, 0.0118, 0.8528], ["O", 0.0224, 0.9432, 0.7079], ["O", 0.6714, 0.6859, 0.8843], ["O", 0.3703, 0.3736, 0.9799], ["Ta", 0.7577, 0.265, 0.8525], ["O", 0.7447, 0.0088, 0.5162], ["Ge", 0.9369, 0.7402, 0.5453], ["O", 0.8975, 0.7965, 0.7659], ["O", 0.6454, 0.6791, 0.6203], ["O", 0.7165, 0.5102, 0.565], ["Ta", 0.3624, 0.9794, 0.7999], ["Ta", 0.588, 0.0841, 0.9216], ["Ge", 0.8898, 0.0558, 0.5193], ["O", 0.4184, 0.3739, 0.6984], ["O", 0.2566, 0.7329, 0.484], ["O", 0.4916, 0.5221, 0.4939], ["O", 0.3111, 0.315, 0.4715], ["O", 0.08, 0.6876, 0.5435], ["O", 0.1735, 0.1455, 0.4567], ["Ge", 0.1687, 0.8985, 0.717], ["Ta", 0.2596, 0.7479, 0.8612], ["O", 0.5712, 0.923, 0.8944], ["O", 0.633, 0.2085, 0.4732], ["O", 0.2153, 0.9909, 0.7574], ["O", 0.9301, 0.8895, 0.5544], ["O", 0.0841, 0.1097, 0.6351], ["O", 0.4197, 0.7936, 0.9666], ["Ge", 0.4861, 0.6698, 0.7123], ["O", 0.1064, 0.2808, 0.5275], ["O", 0.7423, 0.4304, 0.4805], ["O", 0.5765, 0.7903, 0.7189], ["O", 0.556, 0.1299, 0.5531], ["O", 0.009, 0.3494, 0.6232], ["O", 0.7149, 0.0432, 0.9543], ["O", 0.5207, 0.988, 0.6712], ["O", 0.8735, 0.8819, 0.9822], ["O", 0.6081, 0.6371, 0.9798], ["O", 0.3153, 0.9047, 0.8918], ["O", 0.8508, 0.8459, 0.4504], ["Ge", 0.6594, 0.2519, 0.7587], ["O", 0.8919, 0.7435, 0.6815], ["O", 0.1888, 0.499, 0.7497], ["O", 0.2742, 0.9033, 0.6777], ["O", 0.0291, 0.0444, 0.8914], ["O", 0.9319, 0.234, 0.9612], ["O", 0.5474, 0.222, 0.9522], ["O", 0.3714, 0.6764, 0.7464], ["O", 0.1313, 0.2371, 0.837], ["Ge", 0.4059, 0.4862, 0.536], ["O", 0.9619, 0.3618, 0.4543], ["Ta", 0.5542, 0.7376, 0.8453], ["O", 0.8392, 0.6631, 0.5136], ["O", 0.5234, 0.6095, 0.8193], ["Ge", 0.1716, 0.9794, 0.9015], ["Ge", 0.3693, 0.0144, 0.6593], ["O", 0.81, 0.1049, 0.8613], ["O", 0.9914, 0.4651, 0.9573], ["O", 0.0644, 0.8398, 0.6223], ["O", 0.9508, 0.105, 0.5647], ["O", 0.8624, 0.2134, 0.5003], ["O", 0.9325, 0.442, 0.5363], ["O", 0.4397, 0.5827, 0.5773], ["Ge", 0.1247, 0.2553, 0.6348], ["O", 0.9507, 0.5756, 0.8905], ["Ge", 0.9741, 0.3221, 0.5065], ["O", 0.8868, 0.6844, 0.5971], ["O", 0.6649, 0.8231, 0.8085], ["O", 0.1759, 0.935, 0.9539]]}, "definitions": "The barrier for holes is the channel's valence edge less the insulator's, and that for electrons is the insulator's conduction edge less the channel's. By our own rule, the glass's valence edge passes over one filled level for every 20 anions, which in oxides usually puts it 0.2 to 0.7 eV under the highest, and with nitrogen can put it further. Its conduction edge passes over up to as many empty levels that are spread over fewer than ten atoms.", "run_times": ["r²SCAN and HSE06 on the channel's crystal in our DFT code (8 atoms): 44 s on 16 vCPUs (Intel Xeon).", "melt, quench and vibrations of the glass with PET-MAD, 6 runs (107 atoms): 1,189 to 2,142 s each on 4 vCPUs (AMD EPYC, Intel Xeon).", "r²SCAN relaxation of the glass in our DFT code, 6 runs (107 atoms): 182 to 937 s each on 16 vCPUs (AMD EPYC, Intel Xeon).", "levels of the glass in our DFT code, once with HSE06 and twice with dielectric-dependent PBE0, 6 runs (107 atoms): 372 to 772 s each on 16 vCPUs (AMD EPYC, Intel Xeon).", "melt and quench of the insulator on the channel with PET-MAD, 10 runs (230 atoms): 1,084 to 1,915 s each on 16 vCPUs (AMD EPYC).", "r²SCAN relaxation of the stack in our DFT code, 10 runs (230 atoms): 247 to 568 s each on 16 vCPUs (Intel Xeon)."]}